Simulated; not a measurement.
{"formula": "C8H6AgN3O2", "space_group": "P2_1/c", "property": "spin–orbit splittings at the band edges", "method": {"name": "r²SCAN with spin–orbit coupling", "program": "dft", "known_error": "In our tests on 11 semiconductors with no atom heavier than tellurium, r²SCAN's split-off energies were typically 5% under the measured ones (in Carrier and Wei, arXiv:cond-mat/0403409), while its gaps are usually too narrow, and its spin splittings have had only one test against measurement (Sakano et al., arXiv:1205.3005)."}, "notes": ["The bands, and so the gap, were made self-consistent with spin–orbit coupling, with no atom moved.", "The crystal has an inversion, which with time reversal keeps every level twofold, so no band's spins are split.", "The remaining notes are on the crystal's structure and ground state.", "r²SCAN+rVV10 puts Cu's and Ag's filled d levels too high, so such a compound's gap is typically 0.6 to 1.1 eV too narrow, and can close."], "structure": {"cell": {"a": 13.691, "b": 4.366, "c": 16.233, "beta": 124}, "sites": [["Ag", "4e", 0.1277, 0.1883, 0.3435], ["C", "4e", 0.1202, 0.6325, 0.1212], ["C", "4e", 0.1584, 0.6595, 0.7103], ["C", "4e", 0.2764, 0.6544, 0.0842], ["C", "4e", 0.2821, 0.674, 0.514], ["C", "4e", 0.3675, 0.0372, 0.6531], ["C", "4e", 0.3816, 0.683, 0.5103], ["C", "4e", 0.4663, 0.0381, 0.6501], ["C", "4e", 0.4738, 0.6371, 0.0808], ["O", "4e", 0.0966, 0.6936, 0.7464], ["O", "4e", 0.2414, 0.0207, 0.2408], ["N", "4e", 0.1129, 0.5721, 0.492], ["N", "4e", 0.1692, 0.7249, 0.0661], ["N", "4e", 0.1794, 0.5113, 0.4597], ["H", "4e", 0.0247, 0.6393, 0.0713], ["H", "4e", 0.1491, 0.101, 0.648], ["H", "4e", 0.3605, 0.1751, 0.7051], ["H", "4e", 0.3851, 0.5528, 0.4551], ["H", "4e", 0.445, 0.1244, 0.4157], ["H", "4e", 0.4584, 0.6764, 0.7974]], "relaxed_in": "r²SCAN+rVV10", "starting_structure": "a measured one from the Crystallography Open Database"}, "values": {"r²SCAN_gap_without_the_coupling_eV": 2.51, "r²SCAN_gap_with_the_coupling_eV": 2.49, "valence_top_at": "Γ", "conduction_bottom_at": "Γ", "valence_spin_splitting_meV": 0, "valence_spin_splitting_coefficient_α_eV_Å": 0, "conduction_spin_splitting_meV": 0, "conduction_spin_splitting_coefficient_α_eV_Å": 0}, "ground_state": {"method": "r²SCAN+rVV10", "program": "dft", "energy_above_hull_meV_per_atom": 289, "magnetic_order": "none"}, "notes_on_the_results": {"notes": ["Without the coupling, neither edge is a threefold level that lies clear of the other bands, so no split-off energy is given.", "The remaining notes are on the crystal's structure and ground state.", "Its volume ends 6% smaller than in the measured structure from which it began. The calculation leaves out thermal and zero-point expansion."]}, "run_times": {"this_property": ["r²SCAN single point, 2 runs (80 atoms): 11 s (18 k-points) and 23 s (56 k-points) on 16 vCPUs (AMD EPYC).", "r²SCAN single point with band energies, 2 runs (80 atoms, 18 k-points): 14 s (bands at 5 k-points) and 30 s (bands at 39 k-points) on 16 vCPUs (AMD EPYC).", "r²SCAN+SOC single point with band energies (80 atoms, 18 k-points, with a search for the band edges over many further k-points): 45 s on 16 vCPUs (AMD EPYC).", "Together these used 33 vCPU-minutes."]}}